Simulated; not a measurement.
{"series": "The residual resistivity of metals with Pd on sites of the host, about 12 for each 100 of all the crystal's sites", "what_changes": "the host", "about": "These values are gathered from the members' own records, and the series may have further members that aren't given here. A pair of members is compared in the methods that have both. The methods disagree on it if two put it in opposite orders, each by more than any stated margin, and it's otherwise too close to tell if one is within that margin. Signs are counted likewise. A percentage is null where the mean size is within the margin. Agreement between methods doesn't show that they're right.", "quantities": [{"quantity": "the residual resistivity, in µΩ·cm", "methods_and_checks": ["The Kubo–Greenwood formula on plane-wave DFT in VASP, with our own extrapolation from an added scattering rate η to none, in three random supercells of about 200 sites, with their atoms at rest after relaxations by a learned potential and then PBEsol. The cells' scatter leaves a value unsure by several per cent or more, in all the methods alike, so close members' order is unsure. We didn't calculate whether a crystal would hold so much disorder. We compared about 680 of our results with about 3 defects for each 100 sites, in PBEsol, with the dilute limit by another method and program, which they needn't match exactly. In hosts with ample carriers, about 530 defects with no spin gave a median of 0.99 times that limit, with four fifths between 0.78 and 1.22 times, and all between 0.3 and 2.5. Another 70 weak scatterers, whose limit is under 5 µΩ·cm, gave 0.8 to 2.3 times, and 34 that were run with spin 0.2 to 1.9. In semimetals and other hosts with few carriers, 46 gave 0.1 to 3.3 times. That leaves out the cases that we call unresolved and ten whose guests lay in another place, and no larger amount was compared. The functionals share these errors, so their spread is no bound on them. This method narrowly passed its lab check on crystals. r²SCAN (or PBEsol, for three with moments) was off by a factor of 1.32 on average, where our limit for passing is 1.35, against the measured residual resistivities of 21 crystals with 2 to 26% of vacancies or solutes. It gave 0.6 to 1.3 times the measured value, but 3.5 times for one nitride whose perfect crystal is unstable. It put in the right order all ten pairs that differ only in amount, and whose measured values differ by over 20%. None had interstitials or exchanged atoms, and none was of NiAl, TiN, Ru, Mo, Rh or Ir."], "members": [{"member": "Al (fcc), with 12.0 for each 100 of all its sites", "r²SCAN": 27.2, "PBEsol": 24.9, "LDA": 24.3}, {"member": "Ir (fcc), with 12.0 for each 100 of all its sites", "note": "Spin–orbit coupling, which these values lack, raised the resistivity of a lone defect of their sort by 18% in our other runs.", "r²SCAN": 15.6, "PBEsol": 15.1, "LDA": 14.8}, {"member": "Mo (bcc), with 12.0 for each 100 of all its sites", "r²SCAN": 56.7, "PBEsol": 56.3, "LDA": 55.7}, {"member": "Ru (hcp), with 12.0 for each 100 of all its sites", "r²SCAN": 23.0, "PBEsol": 23.6, "LDA": 22.9}, {"member": "Ta (bcc), with 12.0 for each 100 of all its sites", "r²SCAN": 51.3, "PBEsol": 48.7, "LDA": 46.8}, {"member": "W (bcc), with 12.0 for each 100 of all its sites", "r²SCAN": 67.7, "PBEsol": 65.6, "LDA": 64.5}], "agreement": {"margin": 2.0, "all methods": {"on_each_member's_sign": {"agree": 6, "disagree": 0}, "on_each_pair's_order": {"agree": 14, "disagree": 0, "too_close_to_tell": 1}}, "PBEsol against r²SCAN": {"on_each_member's_sign": {"agree": 6, "disagree": 0}, "on_each_pair's_order": {"agree": 14, "disagree": 0, "too_close_to_tell": 1}, "mean_difference": -1.22, "mean_absolute_difference_as_percent_of_the_mean_size": 3.5, "mean_absolute_difference_in_changes_between_members_as_percent_of_their_mean_size": 6.0}, "LDA against r²SCAN": {"on_each_member's_sign": {"agree": 6, "disagree": 0}, "on_each_pair's_order": {"agree": 14, "disagree": 0, "too_close_to_tell": 1}, "mean_difference": -2.08, "mean_absolute_difference_as_percent_of_the_mean_size": 5.2, "mean_absolute_difference_in_changes_between_members_as_percent_of_their_mean_size": 8.1}}}]}